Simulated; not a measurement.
{"formula": "Pb2Cu10O4(SeO3)4Cl7", "space_group": "Cm", "property": "a calculation that gave no result", "of": {"calculation": "magnetocrystalline anisotropy", "settings": {"functional": "r2SCAN", "self-consistent": false}}, "method": {"name": "magnetocrystalline anisotropy, for the crystal as relaxed in r²SCAN+U+rVV10 (U = 3 eV on Cu)", "program": "dft"}, "notes": ["The remaining notes are on the crystal's structure and ground state.", "In our tests on ten oxides and oxychlorides of divalent Cu, the gap in r²SCAN with a U missed measured ones by 0.4 eV on average, and was from 1.0 too narrow to 0.4 too wide.", "r²SCAN+U+rVV10 can choose the wrong magnetic order, or give one to a crystal that really has none.", "Where Cu is beyond divalent, the gap and the moments can be false: r²SCAN with a U gave both to LaCuO₃, whose films are paramagnetic metals (Wang et al., arXiv:2504.07369, 2025)."], "caution": "The crystal's structure or ground state is in some doubt; see the notes after the results.", "structure": {"cell": {"a": 18.393, "b": 6.128, "c": 12.702, "beta": 110}, "sites": [["Pb", "2a", 0, 0, 0], ["Pb", "2a", 0.4499, 0, 0.6807], ["Cu", "2a", 0.1506, 0, 0.8787], ["Cu", "2a", 0.2976, 0, 0.8007], ["Cu", "2a", 0.6229, 0, 0.4781], ["Cu", "2a", 0.7237, 0, 0.8385], ["Cu", "2a", 0.7247, 0, 0.3397], ["Cu", "2a", 0.8257, 0, 0.1994], ["Cu", "4b", 0.1761, 0.2398, 0.1149], ["Cu", "4b", 0.2736, 0.2455, 0.5701], ["Se", "2a", 0.1234, 0, 0.6057], ["Se", "2a", 0.3257, 0, 0.0727], ["Se", "2a", 0.542, 0, 0.1824], ["Se", "2a", 0.9063, 0, 0.4973], ["Cl", "2a", 0.0212, 0, 0.7741], ["Cl", "2a", 0.2202, 0, 0.3213], ["Cl", "2a", 0.4273, 0, 0.9043], ["Cl", "2a", 0.5018, 0, 0.4743], ["Cl", "2a", 0.6292, 0, 0.8965], ["Cl", "2a", 0.8181, 0, 0.7797], ["Cl", "2a", 0.9474, 0, 0.2059], ["O", "2a", 0.133, 0, 0.0174], ["O", "2a", 0.1817, 0, 0.7451], ["O", "2a", 0.2668, 0, 0.933], ["O", "2a", 0.3161, 0, 0.6624], ["O", "2a", 0.6115, 0, 0.3105], ["O", "2a", 0.7194, 0, 0.1903], ["O", "2a", 0.7298, 0, 0.4894], ["O", "2a", 0.8377, 0, 0.369], ["O", "4b", 0.071, 0.2862, 0.1193], ["O", "4b", 0.1641, 0.2134, 0.5624], ["O", "4b", 0.2851, 0.2146, 0.1148], ["O", "4b", 0.377, 0.2852, 0.5599]], "relaxed_in": "r²SCAN+U+rVV10 (U = 3 eV on Cu)", "starting_structure": "a measured one from the Crystallography Open Database"}, "ground_state": {"method": "r²SCAN+U+rVV10", "program": "dft", "energy_above_hull_meV_per_atom": 18, "magnetic_order": "ferrimagnetic", "kind_of_order_is_decided_in_this_method": false}, "notes_on_the_results": {"notes": ["The anisotropy is not settled, since the spins' response to spin–orbit coupling comes out unstable. An unstable response may be the method's fault, or the calculated collinear order may be no minimum.", "The remaining notes are on the crystal's structure and ground state.", "The crystal's relaxation began in space group C2/m with 39 atoms in the primitive cell, and didn't keep that symmetry.", "The magnetic order is undecided, since the lowest states are too close to rank with confidence.", "The gap depends on the order: in r²SCAN+U+rVV10 and on the same k-points, another state, with opposed spins and no net moment, has a gap that is 0.05 eV wider."]}, "run_times": {"this_calculation": ["r²SCAN single point with force-theorem magnetic anisotropy, stopped by an error, 3 runs (39 atoms, 16 k-points, spin-polarised): 3.5 to 7.5 min each on 16 vCPUs, summing to 15 min."]}}